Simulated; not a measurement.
{"formula": "Rb2Cr2NpS6", "space_group": "C2/m", "property": "relaxed structure and formation energy", "method": {"name": "r²SCAN", "program": "dft", "known_error": "On compounds of Pa to Cm in our tests, with or without rVV10, it missed over 50 measured formation enthalpies by 0.07 to 0.08 eV per atom and 147 volumes by 2.2% on average."}, "notes": ["A learned potential took the relaxation's first steps, and DFT finished it. No distortion of lower symmetry was looked for, except any that an order of spins or orbitals brings, so the crystal may be unstable against one.", "The values with spin–orbit coupling rest on a further run, with no atom moved and the spins started along c. All the others leave it out. With Pa to Cm we haven't tested the coupling's effect on the formation energy against measurement, and it can differ much between functionals and between programs.", "The hull is built from a list of measured and predicted phases of these elements, in the same method. Most of those were relaxed by a learned potential and then loosely by DFT, which in a few left the potential's cell as it was.", "In our tests the cohesive energies of 22 transition metals missed by 0.4 eV per atom on average, and a compound carries its elements' errors in proportion.", "In our tests the cohesive energies of Th to Cm missed by up to 1 eV per atom.", "A label such as S1 counts that element's sites, in the structure's order.", "The formation energy is relative to bcc Rb, antiferromagnetic bcc Cr, α-Np and orthorhombic S₈.", "Our list of phases has no other structure of this formula, so none was compared.", "A partly filled 5f shell has several states in r²SCAN, and a calculation can end in one that is up to 0.1 eV per atom above the lowest, with another gap and another ranking of the magnetic orders.", "The moments on neptunium are the spins alone, without the orbital moment, which opposes the spin and is usually as large or larger. The real moments on neptunium, and their order, may be quite different, or they may vanish.", "Neptunium has no stable isotope, so this crystal is radioactive.", "r²SCAN can choose the wrong magnetic order, or give one to a crystal that really has none."], "values": {"formation_energy_eV_per_atom": -1.456, "energy_above_hull_meV_per_atom": 0, "cohesive_energy_eV_per_atom": 4.23, "band_gap_eV": 1.15, "gap_is_direct": true, "least_direct_gap_eV": 1.15, "density_g_per_cm3": 4.24, "volume_Å3_per_atom": 25.07, "magnetic_order": "antiferromagnetic", "kind_of_order_is_decided_in_this_method": true, "net_moment_μB_per_formula_unit": 0.0, "formation_energy_with_spin_orbit_eV_per_atom": -1.452, "band_gap_with_spin_orbit_eV": 1.09, "dimensions_of_bonding": 3, "is_polar": false, "nearest_neighbours_Å": {"Cr–S": 2.45, "Np–S": 2.68, "Rb–S": 3.25}, "neighbours": {"Rb": "6 S (2 at 3.25, 2 at 3.34 and 2 at 3.36 Å)", "Cr": "6 S (2 at 2.45, 2 at 2.46 and 2 at 2.47 Å) [CrS₆ octahedron, angles 83 to 94°]", "Np": "6 S (4 at 2.68 and 2 at 2.69 Å) [NpS₆ octahedron, angles 83 to 97°]", "S1": "2 Cr at 2.47 Å, 1 Np at 2.69 Å and 2 Rb at 3.36 Å", "S2": "2 Cr at 2.45 and 2.46 Å, 1 Np at 2.68 Å and 2 Rb at 3.25 and 3.34 Å"}, "shortest_distances_of_other_pairs_Å": {"Rb–Rb": 3.61, "Cr–Np": 3.67, "Cr–Cr": 3.67}, "lowest_mixture_of_other_formulas": [{"formula": "RbCr3S5", "space_group": "C2/m", "share_of_atoms": 0.545, "formation_energy_eV_per_atom": -1.179, "structure_is_from": "the Materials Project"}, {"formula": "Rb2NpS3", "space_group": "C2/m", "share_of_atoms": 0.283, "formation_energy_eV_per_atom": -1.747, "structure_is_from": "Alexandria"}, {"formula": "Rb2Np3S6", "space_group": "C2/m", "share_of_atoms": 0.111, "formation_energy_eV_per_atom": -1.971, "structure_is_from": "Alexandria"}, {"formula": "RbNp2S6", "space_group": "Immm", "share_of_atoms": 0.061, "formation_energy_eV_per_atom": -1.585, "structure_is_from": "OQMD"}], "energy_above_that_mixture_meV_per_atom": -3}, "structure": {"cell": {"a": 6.343, "b": 11.131, "c": 8.068, "beta": 104.5}, "sites": [["Rb", "4g", 0, 0.1624, 0], ["Cr", "4h", 0, 0.3334, 0.5], ["Np", "2c", 0, 0, 0.5], ["S", "4i", 0.307, 0, 0.3231], ["S", "8j", 0.235, 0.1806, 0.6743]], "relaxed_in": "r²SCAN", "before_relaxation": {"source": "a calculated one from the Alexandria database", "space_group": "C2/m", "cell": {"a": 6.309, "b": 11.062, "c": 8.104, "beta": 104.31}, "sites": [["Rb", "4g", 0, 0.1627, 0], ["Cr", "4h", 0, 0.3334, 0.5], ["Np", "2c", 0, 0, 0.5], ["S", "4i", 0.3068, 0, 0.3237], ["S", "8j", 0.2346, 0.18, 0.6741]]}}, "notes_on_the_results": {"notes": ["Through its 6 S, Cr shares edges with 3 Cr and 3 Np. Through its 6 S, Np shares edges with 6 Cr. That count leaves out Rb.", "Its gap is called direct or indirect in the zone of the magnetic cell, which is twice as large as the crystal's primitive cell and folds its bands. r²SCAN puts the filled 5f levels of neptunium too high and the empty ones too low, so the real gap may be much wider than r²SCAN's."]}, "run_times": {"relaxation_and_ground_state": ["The learned potential PET-OMat, first guess at the structure, which DFT may not use (11 atoms): 10 s on 4 vCPUs (AMD EPYC).", "r²SCAN single point, 15 runs (spin-polarised): from 32 s (11 atoms, 48 k-points, light settings) to 2.9 min (22 atoms, 20 k-points, light settings) on 4 vCPUs (Intel Xeon), summing to 22 min.", "r²SCAN single point, 6 runs (spin-polarised): from 21 s (11 atoms, 180 k-points) to 1.8 min (22 atoms, 24 k-points, light settings) on 16 vCPUs (AMD EPYC), summing to 4.5 min.", "r²SCAN relaxation, 2 runs (spin-polarised, 5 steps): 37 s (11 atoms, 40 k-points) and 48 s (22 atoms, 24 k-points) on 16 vCPUs (AMD EPYC).", "r²SCAN single point with band energies, 4 runs (22 atoms, spin-polarised): from 42 s (12 k-points, bands at 15 k-points) to 2.4 min (80 k-points, bands at 30 k-points) on 16 vCPUs, summing to 6.7 min.", "r²SCAN+SOC single point with band energies (22 atoms, 12 k-points, bands at 15 k-points): 2.7 min on 16 vCPUs (AMD EPYC).", "Together these used 5.5 vCPU-hours."]}}